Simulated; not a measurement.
{"formula": "CaMg2CrN4", "space_group": "Pmn2_1", "property": "effective masses", "method": {"name": "r²SCAN without spin–orbit coupling or phonons, as the bare bands' conductivity masses, averaged over each edge's carriers at 300 K", "program": "The DFT code and BoltzTraP2 26.3.1"}, "notes": ["A carrier's mass is the harmonic mean over directions.", "The distance to the next band is the least at one k-point, among the states within 0.1 eV of the edge.", "Coordinates of k are in the reciprocal axes of the conventional cell.", "The remaining notes are on the crystal's structure and ground state.", "The gap in r²SCAN is typically 20 to 30% too narrow, by our tests."], "caution": "Some of these results are doubtful; see the notes after them.", "structure": {"cell": {"a": 7.018, "b": 5.681, "c": 5.235}, "sites": [["Ca", "2a", 0, 0.1529, 0], ["Mg", "4b", 0.2442, 0.3312, 0.4818], ["Cr", "2a", 0, 0.8096, 0.4691], ["N", "2a", 0, 0.1183, 0.5249], ["N", "2a", 0, 0.7686, 0.1426], ["N", "4b", 0.202, 0.6775, 0.5906]], "relaxed_in": "r²SCAN", "starting_structure": "a calculated one from the Alexandria database"}, "values": {"electron_mass_mₑ": 2.8, "electron_masses_by_direction_mₑ": {"along c": 1.9, "along a": 2.0, "along b": 24}, "electron_density_of_states_mass_mₑ": 7.2, "effective_density_of_conduction_states_at_300_K_per_cm3": 4.8e+20, "conduction_bottom_at": "near k = (0.5, 0.33, 0.5)", "distance_to_the_next_conduction_band_eV": 0.0, "hole_mass_mₑ": 3.1, "hole_masses_by_direction_mₑ": {"along b": 2.7, "along a": 2.8, "along c": 4.1}, "hole_density_of_states_mass_mₑ": 5.2, "effective_density_of_valence_states_at_300_K_per_cm3": 3e+20, "valence_top_at": "zone-boundary point k = (0, 0.5, 0)", "distance_to_the_next_valence_band_eV": 0.0}, "ground_state": {"method": "r²SCAN", "program": "dft", "energy_above_hull_meV_per_atom": 24, "magnetic_order": "none"}, "notes_on_the_results": {"notes": ["HSE06 puts the conduction bottom at zone-boundary point k = (0.5, 0.5, 0.5), so the electrons' masses may differ from these."], "on_the_method": {"known_error": "We have no test on bands as narrow as its holes', whose masses depend strongly on the functional, and whose real carriers often hop as small polarons."}}, "run_times": {"this_property": ["r²SCAN single point with band energies, 3 runs (16 atoms, 48 k-points): from 12 s (bands at 1 k-point) to 24 s (bands at 54 k-points) on 4 vCPUs (AMD EPYC), summing to 55 s.", "r²SCAN single point with band energies, 4 runs (16 atoms, 48 k-points): from 12 s (bands at 320 k-points) to 20 s (bands at 245 k-points) on 16 vCPUs (AMD EPYC), summing to 69 s.", "BoltzTraP2, band interpolation and Boltzmann transport (16 atoms, 8 bands, 561 irreducible k-points): 31 s on 4 vCPUs (AMD EPYC).", "Together these used 24 vCPU-minutes."]}}